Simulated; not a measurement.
{"material": "amorphous Zr₆₇Sc₂₁Hf₁₂ oxynitride with 49% N", "nominal_atomic_percent": {"Hf": 4.76, "N": 29.57, "O": 30.78, "Sc": 8.33, "Zr": 26.57}, "how_its_cells_were_made": "The learned potential PET-MAD-S 1.6 cooled 6 melts of about 99 atoms (starting temperature 3900 to 4400 K) at 87 to 290 K/ps, with its pressure corrected to DFT's, to 45% of their starting temperature, and then to 300 K in a few ps. VASP, in r²SCAN+rVV10 without spin, then relaxed each glass's atoms and volume at 0 K. Springs kept the hot anions from pairing. So fast a quench leaves more disorder than a real glass has, and the composition may really crystallise or unmix.", "cell": "Number 1 of 6. One cell's values scatter about the glass's.", "atoms_in_the_cell": {"Hf": 5, "N": 30, "O": 31, "Sc": 8, "Zr": 27}, "structure": {"method": "A learned potential's quench, last relaxed in r²SCAN+rVV10 by our DFT code.", "cubic_cell_side_angstrom": 10.946, "positions_angstrom": {"Hf": [[9.09, 6.42, 10.9], [10.04, 3.18, 4.91], [0.09, 0.87, 9.72], [2.99, 10.07, 9.19], [8.69, 3.88, 7.92]], "N": [[9.82, 7.89, 1.94], [10.4, 10.32, 5.46], [7.35, 5.07, 6.82], [4.56, 7.13, 3.19], [6.1, 8.63, 0.57], [5.74, 1.34, 2.39], [0.36, 1.93, 6.07], [10.23, 4.79, 6.62], [6.72, 3.13, 9.45], [4.14, 3.22, 0.11], [8.89, 10.51, 2.87], [6.36, 9.82, 3.1], [0.65, 10.41, 2.37], [2.6, 4.3, 5.99], [2.9, 1.68, 2.81], [1.51, 7.72, 1.53], [10.11, 10.29, 8.31], [1.65, 6.92, 7.07], [4.67, 9.56, 5.32], [9.43, 2.07, 8.83], [3.8, 3.4, 8.4], [9.44, 0.07, 10.94], [4.45, 6.62, 6.15], [0.13, 7.19, 10.16], [1.34, 10.28, 10.38], [3.96, 0.32, 10.62], [2.06, 6.55, 4.0], [0.93, 1.98, 0.56], [3.69, 10.05, 2.3], [1.45, 4.86, 0.92]], "O": [[4.54, 9.04, 7.96], [3.24, 8.24, 9.96], [2.92, 1.02, 5.45], [4.33, 6.27, 0.21], [3.17, 4.29, 2.86], [1.97, 9.74, 7.44], [9.45, 5.26, 1.53], [5.97, 1.01, 5.25], [8.79, 8.47, 10.65], [0.02, 2.0, 3.43], [8.33, 2.48, 3.78], [8.49, 2.55, 6.29], [1.94, 9.3, 4.71], [8.44, 4.82, 4.33], [7.61, 10.73, 7.24], [1.89, 5.22, 9.17], [6.93, 8.27, 8.59], [7.34, 7.7, 5.7], [9.41, 5.16, 9.35], [10.4, 7.09, 4.51], [4.19, 0.75, 7.84], [7.29, 7.27, 2.81], [8.69, 2.51, 1.2], [5.47, 4.04, 4.09], [6.75, 0.29, 9.88], [1.51, 2.03, 8.76], [5.15, 6.0, 8.74], [0.25, 4.49, 3.77], [7.07, 6.18, 10.71], [6.21, 4.47, 1.5], [9.78, 7.44, 7.34]], "Sc": [[6.26, 6.78, 7.19], [0.11, 9.01, 6.94], [5.8, 6.62, 1.62], [1.45, 3.25, 2.42], [7.0, 3.67, 5.3], [10.38, 9.18, 3.61], [8.08, 4.05, 2.35], [5.32, 10.49, 1.1]], "Zr": [[0.22, 6.27, 2.49], [9.54, 0.71, 6.87], [3.39, 5.33, 7.63], [5.28, 7.86, 9.85], [2.51, 2.35, 6.95], [5.63, 4.65, 10.29], [4.63, 3.1, 2.19], [4.91, 1.83, 9.48], [1.08, 0.56, 4.62], [5.61, 10.59, 6.84], [8.88, 6.33, 5.71], [2.76, 8.32, 3.03], [1.05, 5.65, 5.48], [8.21, 9.8, 9.16], [3.91, 5.47, 4.35], [10.06, 0.92, 1.82], [3.15, 8.43, 6.33], [8.1, 1.81, 10.34], [7.24, 0.68, 3.61], [4.27, 0.35, 3.86], [0.09, 6.17, 8.38], [2.18, 6.55, 10.94], [5.96, 8.22, 4.26], [2.29, 0.33, 1.23], [2.14, 3.42, 10.33], [7.92, 8.91, 1.78], [10.91, 8.95, 0.37]]}}, "density": {"method": "The volume that VASP's r²SCAN+rVV10 gave after the learned potential's quench.", "known_error": "It was 4% from the measured density (root mean square) in 45 oxide glasses and dense films.", "g_per_cm3": 5.86}, "thermal_conductivity": {"method": "Calculated by the harmonic theory of Allen and Feldman, in r²SCAN+rVV10 without spin, by our plane-wave PAW DFT code. That relaxed the cell's atoms again at its volume, to 0.003 eV/Å, and found its force constants by perturbation theory, at 500 eV and Γ. They were interpolated to 4×4×4 wavevectors, with the long-ranged forces of the Born charges. A mode's diffusivity sums its couplings to the others by the heat flux, and we gave that sum's delta function a Gaussian's standard deviation of 1.1 meV, which is four spacings of the lower half of the modes. The modes have Bose–Einstein statistics, and the structure is frozen at every temperature. Anharmonicity, the long free paths of sound waves, any electrons' heat and a film's interfaces are left out.", "known_error": "It usually reads low, and it failed its check on films. For about 55 bulk oxide glasses at room temperature, it gave a median 0.8 of the measured value, and 0.65 to 1.1 for eight in ten. About a quarter of those were measured as diffusivities, which we multiplied by our own heat capacities. For 19 oxide and nitride films the median was 0.8 too, but that range was 0.5 to 1.6, and it predicted the changes between one laboratory's films no better than assuming none. In–Zn and In–Ga–Zn oxides read 0.45 to 0.75, and no oxide of Hf or Zr could be checked. Other temperatures are nearly unchecked, and the cold values can be much lower still, as Si₃N₄'s was at 100 K.", "at_300_k_w_per_m_k": 0.989, "along_x_y_and_z_at_300_k_w_per_m_k": [0.995, 0.974, 0.997], "by_temperature_w_per_m_k": {"100 K": 0.479, "150 K": 0.679, "200 K": 0.821, "250 K": 0.92, "300 K": 0.989, "400 K": 1.07, "500 K": 1.12, "600 K": 1.15}}, "dielectric_response": {"method": "Perturbation theory in r²SCAN+rVV10 by our DFT code, on a shifted 2×2×2 mesh, with the ions' part from the harmonic modes at Γ. One soft mode can dominate that part in a cell.", "known_error": "These weren't themselves checked against measurements. In 356 oxide cells both constants were a median 2% above those of a method in VASP, whose static constant erred by about 25% against measured oxides. That one was 1.6 to 1.8 times too high for five of nine films with much La or Zr, and only 0.4 to 0.6 of the four highest measured constants, those of Nb₂O₅, SrTa₂O₆, LaLuO₃ and a bismuth borate.", "electronic_dielectric_constant": 6.44, "static_dielectric_constant": 31.7, "mean_born_charges_e": {"Hf": 5.07, "N": -3.5, "O": -2.79, "Sc": 3.81, "Zr": 5.02}}, "notes_on_the_results": {"remarks": ["2 of the 6 melts showed Bragg peaks at first, and ended amorphous only when cooled again, faster."]}, "run_times": ["r²SCAN+rVV10 relaxation, perturbation theory with a field and Allen–Feldman sums in our DFT code (101 atoms): 596 s on 16 vCPUs (AMD EPYC)."]}